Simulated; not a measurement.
{"formula": "C12H13Cl3N4O", "space_group": "P-1", "property": "spin–orbit splittings at the band edges", "method": {"name": "r²SCAN with spin–orbit coupling", "program": "dft", "known_error": "In our tests on 11 semiconductors with no atom heavier than tellurium, r²SCAN's split-off energies were typically 5% under the measured ones (in Carrier and Wei, arXiv:cond-mat/0403409), while its gaps are usually too narrow, and its spin splittings have had only one test against measurement (Sakano et al., arXiv:1205.3005)."}, "notes": ["The bands, and so the gap, were made self-consistent with spin–orbit coupling, with no atom moved.", "The crystal has an inversion, which with time reversal keeps every level twofold, so no band's spins are split.", "Coordinates of k are in the reciprocal axes of the conventional cell."], "caution": "The crystal's structure or ground state is in some doubt; see the notes after the results.", "values": {"r²SCAN_gap_without_the_coupling_eV": 1.86, "r²SCAN_gap_with_the_coupling_eV": 1.86, "valence_top_at": "zone-boundary point k = (0, 0.5, 0)", "conduction_bottom_at": "zone-boundary point k = (0.5, −0.5, 0)", "valence_spin_splitting_meV": 0, "valence_spin_splitting_coefficient_α_eV_Å": 0, "conduction_spin_splitting_meV": 0, "conduction_spin_splitting_coefficient_α_eV_Å": 0}, "structure": {"cell": {"a": 5.891, "b": 11.378, "c": 11.494, "alpha": 111.74, "beta": 98.71, "gamma": 96.07}, "sites": [["C", "2i", 0.0167, 0.2455, 0.4886], ["C", "2i", 0.0187, 0.2932, 0.9707], ["C", "2i", 0.0607, 0.2904, 0.3953], ["C", "2i", 0.1262, 0.1477, 0.5035], ["C", "2i", 0.217, 0.24, 0.3199], ["C", "2i", 0.2788, 0.0955, 0.427], ["C", "2i", 0.2922, 0.6254, 0.438], ["C", "2i", 0.3343, 0.1425, 0.335], ["C", "2i", 0.4024, 0.6132, 0.3366], ["C", "2i", 0.3962, 0.0073, 0.7204], ["C", "2i", 0.4136, 0.4543, 0.7076], ["C", "2i", 0.4566, 0.8594, 0.8333], ["H", "2i", 0.026, 0.6354, 0.6195], ["H", "2i", 0.0747, 0.6875, 0.1073], ["H", "2i", 0.0879, 0.1119, 0.5746], ["H", "2i", 0.2495, 0.2774, 0.249], ["H", "2i", 0.3135, 0.981, 0.6203], ["H", "2i", 0.2606, 0.0242, 0.7762], ["H", "2i", 0.3163, 0.5871, 0.5113], ["H", "2i", 0.3539, 0.0164, 0.4373], ["H", "2i", 0.3065, 0.897, 0.8677], ["H", "2i", 0.3952, 0.1086, 0.0852], ["H", "2i", 0.3552, 0.4347, 0.7866], ["H", "2i", 0.4142, 0.7546, 0.7954], ["H", "2i", 0.4787, 0.9031, 0.248], ["O", "2i", 0.3253, 0.5265, 0.665], ["N", "2i", 0.1539, 0.7391, 0.3304], ["N", "2i", 0.1407, 0.7043, 0.4318], ["N", "2i", 0.3116, 0.6846, 0.2748], ["N", "2i", 0.4959, 0.0964, 0.2651], ["Cl", "2i", 0.0707, 0.6161, 0.8874], ["Cl", "2i", 0.0577, 0.8739, 0.0665], ["Cl", "2i", 0.3222, 0.336, 0.9844]], "relaxed_in": "r²SCAN+rVV10", "starting_structure": "a measured one from the Crystallography Open Database"}, "ground_state": {"method": "r²SCAN+rVV10", "program": "dft", "energy_above_hull_meV_per_atom": 383, "magnetic_order": "none"}, "notes_on_the_results": {"notes": ["Without the coupling, neither edge is a threefold level that lies clear of the other bands, so no split-off energy is given.", "The remaining notes are on the crystal's structure and ground state.", "Its volume ends 8% smaller and its cell's c ends 6% shorter than in the measured structure from which it began. The calculation leaves out thermal and zero-point expansion.", "In our tests on crystals of molecules, so narrow a gap in r²SCAN+rVV10 was typically 25 to 40% narrower than HSE06's, which may itself be too narrow."]}, "run_times": {"this_property": ["r²SCAN single point, 2 runs (66 atoms): 13 s (16 k-points) and 21 s (63 k-points) on 16 vCPUs.", "r²SCAN single point with band energies, 2 runs (66 atoms, 16 k-points): 21 s (bands at 82 k-points) and 58 s (bands at 61 k-points) on 16 vCPUs.", "r²SCAN+SOC single point with band energies (66 atoms, 16 k-points, with a search for the band edges over many further k-points): 25 s on 16 vCPUs (AMD EPYC).", "Together these used 37 vCPU-minutes."]}}